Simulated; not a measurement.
{"formula": "MgPt4", "space_group": "Imma", "property": "plasma frequency and Fermi velocity", "method": {"name": "r²SCAN", "program": "The DFT code and BoltzTraP2 26.3.1", "known_error": "In our tests on 28 metals, its plasma frequencies missed the measured ones by 13% in the median and were mostly too high, most of all in the magnets Fe and FeSn, at 1.7 and 2.6 times the measured."}, "notes": ["BoltzTraP2 interpolated the bands from 1513 irreducible k-points. The sums over the Fermi surface are at 300 K, without spin–orbit coupling. The plasma frequency is Drude's, unscreened. All electrons are taken to have one mean free path λ, which isn't calculated. Correlations that make electrons heavier are left out."], "structure": {"cell": {"a": 4.081, "b": 5.485, "c": 13.911}, "sites": [["Mg", "4e", 0, 0.25, 0.3965], ["Pt", "4a", 0, 0, 0], ["Pt", "4e", 0, 0.25, 0.5987], ["Pt", "8h", 0, 0.0036, 0.8082]], "relaxed_in": "r²SCAN", "starting_structure": "a calculated one from the Alexandria database"}, "values": {"plasma_frequency_eV": 5.07, "rms_fermi_velocity_1e5_m_per_s": 5.01, "resistivity_times_mean_free_path_1e-16_ohm_m2": 10.8, "lowest_plasma_frequency_eV": 3.84, "highest_plasma_frequency_eV": 6.08, "resistivity_times_mean_free_path_along_best_axis_1e-16_ohm_m2": 8.58, "resistivity_times_mean_free_path_along_worst_axis_1e-16_ohm_m2": 17.8}, "ground_state": {"method": "r²SCAN", "program": "dft", "energy_above_hull_meV_per_atom": 66, "magnetic_order": "none"}, "notes_on_the_results": {"notes": ["The plasma frequency is 6.08 eV along b, 5.04 along a and 3.84 along c, with a root mean square of 5.07. On their own k-mesh, these sums have 0.61 states per eV and atom at the Fermi level.", "The resistivity times λ is 8.58 × 10⁻¹⁶ Ω m² along b, 9.47 along a and 17.8 along c, with a harmonic mean of 10.8."]}, "run_times": {"this_property": ["r²SCAN single point with band energies, 8 runs (10 atoms, 320 k-points): from 10 s (bands at 93 k-points) to 43 s (bands at 756 k-points) on 16 vCPUs (Intel Xeon), summing to 3.8 min.", "BoltzTraP2, band interpolation and Boltzmann transport, 4 runs (10 atoms, 7 bands): from 5 s (93 irreducible k-points) to 22 s (1,513 irreducible k-points) on 4 vCPUs (AMD EPYC), summing to 39 s.", "Together these used 64 vCPU-minutes."]}}